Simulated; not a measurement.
{"formula": "CeAsO3", "space_group": "P2_1/c", "property": "band gap", "method": {"name": "HSE06, without phonons or spin–orbit coupling", "program": "dft", "known_error": "We have no test on such magnets, and in our tests on 44 magnetic insulators of 3d metals HSE06 missed the measured gap by 0.7 eV on average."}, "notes": ["The least direct gap is taken within one spin.", "Coordinates of k are in the reciprocal axes of the conventional cell.", "The remaining notes are on the crystal's structure and ground state.", "r²SCAN+U can choose the wrong magnetic order, or give one to a crystal that really has none."], "caution": "The crystal's structure or ground state is in some doubt; see the notes after the results.", "structure": {"cell": {"a": 9.097, "b": 7.835, "c": 8.286, "beta": 103.49}, "sites": [["Ce", "4e", 0.0123, 0.1881, 0.343], ["Ce", "4e", 0.4033, 0.1638, 0.7761], ["As", "4e", 0.205, 0.5173, 0.5485], ["As", "4e", 0.3122, 0.5896, 0.9379], ["O", "4e", 0.1115, 0.6076, 0.9114], ["O", "4e", 0.1321, 0.1726, 0.1173], ["O", "4e", 0.1557, 0.0322, 0.8321], ["O", "4e", 0.3125, 0.1364, 0.4577], ["O", "4e", 0.3805, 0.6339, 0.148], ["O", "4e", 0.395, 0.0383, 0.0887]], "relaxed_in": "r²SCAN+U (U = 1 eV on Ce)", "starting_structure": "a calculated one from the Materials Project"}, "values": {"band_gap_eV": 3.83, "gap_type": "indirect, but nearly direct", "valence_top_at": "zone-boundary point k = (0.5, 0, 0)", "conduction_bottom_at": "Γ", "least_direct_gap_eV": 3.84, "least_direct_gap_at": "Γ", "sizes_of_the_largest_moments_within_atomic_spheres_μB": {"Ce": 0.95}}, "ground_state": {"method": "r²SCAN+U", "program": "dft", "energy_above_hull_meV_per_atom": 6, "band_gap_eV": 1.83, "magnetic_order": "ferromagnetic", "kind_of_order_is_decided_in_this_method": false}, "notes_on_the_results": {"notes": ["Both edges belong to the majority spin.", "The remaining notes are on the crystal's structure and ground state.", "Learned potentials relaxed some other structures of this formula and put them higher, and DFT didn't calculate them, so one may still be lower.", "The magnetic order is undecided, since the lowest states are too close to rank with confidence."]}, "run_times": {"this_property": ["HSE06 single point with band energies (40 atoms, 18 k-points, bands at 7 k-points, spin-polarised): 27 min on 32 vCPUs (AMD EPYC)."]}}